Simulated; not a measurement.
{"formula": "Cs4CoO4", "space_group": "I-42m", "property": "magnetic ground state among collinear orders", "method": {"name": "r²SCAN+U+rVV10 (U = 2.3 eV on Co)", "program": "dft", "known_error": "On oxides and halides with a U in our tests, it told rightly whether a magnet has a net moment or is an antiferromagnet in 158 of 184, missed measured ordered moments by 0.3 μB on average, and gave an order to 10 of 11 that really have none. Its competing phases and elements may have used any of our builds. Put on one zero, their energies agreed within 0.13 meV per atom in nine of ten, but about one magnetic run in fifty ended in another state."}, "notes": ["The moments are spins alone, and a site's is that within a sphere whose radius is about 0.4 of its atom's shortest bond.", "In our tests on oxides, the gap in r²SCAN with a U missed measured ones by 0.5 eV on average, and was about as often too wide as too narrow."], "caution": "Some of these results are doubtful; see the notes after them.", "values": {"magnetic_order": "antiferromagnetic", "kind_of_order_is_decided_in_this_method": true, "net_moment_μB_per_formula_unit": 0.0, "site_moments_μB": {"Co": [2.94, -2.94], "O": [0.38, -0.38]}, "list_of_orders": [{"order": "spins opposed in half of the Co–Co pairs at 6.93 Å and half at 7.34 Å", "energy_meV_per_magnetic_atom": -1.7}, {"order": "the ground state's order (spins opposed in all of the Co–Co pairs at 6.93 Å and half at 7.34 Å)", "energy_meV_per_magnetic_atom": -1.6}, {"order": "spins opposed in none of the Co–Co pairs at 6.93 Å and all at 7.34 Å", "energy_meV_per_magnetic_atom": -0.7}, {"order": "parallel spins", "energy_meV_per_magnetic_atom": 0}]}, "structure": {"cell": {"a": 6.928, "c": 10.921}, "sites": [["Cs", "4c", 0, 0.5, 0], ["Cs", "4e", 0, 0, 0.3092], ["Co", "2a", 0, 0, 0], ["O", "8i", 0.1494, 0.1494, 0.0978]], "relaxed_in": "r²SCAN+U+rVV10 (U = 2.3 eV on Co)", "starting_structure": "a calculated one from the Alexandria database"}, "ground_state": {"method": "r²SCAN+U+rVV10", "program": "dft", "energy_above_hull_meV_per_atom": 116}, "notes_on_the_results": {"notes": ["By their coarse meshes of k-points, the list's energies can be several meV off.", "The crystal lies 116 meV per atom above another structure of this formula, one built by analogy with a form of Cs₄FeO₄, in space group P2_1/c.", "Spins are opposed in all of the Co–Co pairs at 6.93 Å and in half at 7.34 Å. The spins form alternating (110) layers, 4.9 Å apart. With its spins parallel, the net moment is 5.00 μB per formula unit, which counts the spin outside the spheres too.", "This is the lowest state found from eight collinear starts. The list's distances and energies, per Co, are from rougher runs with fewer k-points, on the structure relaxed from parallel spins. With the full k-points, and relaxed only where that promised a gain, this state lies 1.6 meV per Co below parallel spins. Relaxing this order promised next to no gain, so its structure is the one to which the parallel start relaxed. The order that is lowest in the list ends 0.1 meV per Co above this one. The list leaves out the state without moments, which lies at +1913."]}}